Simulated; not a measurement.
{"formula": "BaNiRhAs2", "space_group": "I-4m2", "property": "optical response and colour of a metal", "method": {"name": "r²SCAN", "program": "dft", "known_error": "In our tests on 21 metals, its reflectance near 633 nm missed the measured one by 4 percentage points in the median, but by 19 to 28 in copper, TiN and AuAl₂, and in an earlier test by 38 in VN."}, "notes": ["The spectrum is that of independent particles, without local fields or spin–orbit coupling. The free electrons' damping isn't calculated, but taken as 0.1 eV. The transitions between bands are smeared by 0.1 eV, and their lifetimes, which would smooth peaks and dips, are left out.", "A reflectance is a flat surface's at normal incidence, and the colour is that of its mirror reflection in daylight. They and ε are means over polarisations. The film is free-standing and has that mean ε, and the sunlight is AM1.5G. The sphere is far smaller than the wavelength, and a value for a range is a mean over photon energy. The dip is the lowest clear local minimum from 390 to 750 nm, and its place is only rough.", "The lowest plasmon is taken as the first energy at which ε₁ rises through zero with an ε₂ under 2, or under 5 if that zero is sharp. The strongest peak of energy loss can lie far higher. Over 8 eV ε₁ often grazes zero, so the plasmon can be many eV wide, and another zero could have counted. Its energy hasn't been tested against measurement."], "structure": {"cell": {"a": 4.111, "c": 12.417}, "sites": [["Ba", "2a", 0, 0, 0], ["Ni", "2c", 0, 0.5, 0.25], ["Rh", "2d", 0, 0.5, 0.75], ["As", "4e", 0, 0, 0.3497]], "relaxed_in": "r²SCAN", "starting_structure": "a calculated one from the Open Quantum Materials Database"}, "values": {"unscreened_plasma_energy_of_free_electrons_eV": 4.32, "least_unscreened_plasma_energy_over_polarisations_eV": 3.01, "polarisation_of_plasmon_and_onset": "across c", "lowest_plasmon_eV": 13.01, "interband_onset_eV": null, "reflectance_percent": {"450 nm": 35, "550 nm": 33, "633 nm": 38, "650 nm": 40}, "permittivity_at_633_nm": {"ε1": 0.74, "ε2": 8.5}, "dip_in_reflectance": {"wavelength_nm": 560, "reflectance_percent": 32}, "interband_ε2": {"0.5 eV": 41, "0.75 eV": 26, "1 eV": 16, "1.25 eV": 10, "1.5 eV": 8.3, "2 eV": 8.2, "3 eV": 8.1, "5 eV": 6.7}, "colour_CIELAB": {"L*": 65, "a*": 2, "b*": -1, "C*": 3}, "sunlight_absorbed_by_an_opaque_piece_percent": 49, "daylight_through_a_10_nm_film_percent": 45, "width_of_hyperbolic_range_eV": 0.0, "absorption_of_a_small_sphere_in_water_um2_per_um3": {"400 to 700 nm": 21, "700 to 1350 nm": 12}, "mean_interband_ε2_from_800_to_2500_nm": 18}, "ground_state": {"method": "r²SCAN", "program": "dft", "energy_above_hull_meV_per_atom": 43, "magnetic_order": "none"}, "notes_on_the_results": {"notes": ["The free electrons' plasma energy is 4.32 eV (4.8 across c and 3.0 along c). The plasmon is given for light polarised across c, where the crystal conducts best. That polarisation's ε₁ first rises through zero at 1.74 eV, but with an ε₂ of 9.6 that is too damped to count as a plasmon. The lowest zero that is sharp, or has little loss, is the plasmon at 13.01 eV.", "Up to 8 eV, the mean ε₂ of the transitions between bands has a local peak of 7.4 at 4.8 eV. For light polarised across c, the ε₂ of the transitions between bands is already over 1 at 0.3 eV, the lowest energy that is looked at, so no onset is given. A clear window, in which it stays under 1 just above the plasmon, is looked for only where the plasmon lies under 5 eV.", "At 633 nm, by axis, ε is 1.5 + 11i across c and −0.77 + 4.0i along c. Depending on the polarisation, it reflects 41% across c and 33% along c, a contrast of 8 points.", "Between 0.5 and 5 eV, a small sphere of it in water absorbs with its most prominent peak at 1.88 eV, where its cross-section for each volume is 24 μm² per μm³ and ε is −2.0 + 4.6i for the polarisation that absorbs most. By 5 eV that cross-section has risen further, to 51. The sphere's plasmon needs ε₁ near −3.5 and a small ε₂.", "From 2.72 eV to 3.67 eV, ε₁ is negative for one polarisation and positive for another, and that is the widest of several such stretches. But to count as hyperbolic it has to be larger in size than ε₂ in both, and no such range is 0.05 eV wide. Within that stretch it comes nearest at 3.20 eV, where ε is −2.0 + 8.1i across c and 4.7 + 3.3i along c."]}, "run_times": {"this_property": ["r²SCAN single point with independent-particle optics (5 atoms, 576 k-points, 86 bands, k·p interpolation between the k-points): 61 s on 4 vCPUs (AMD EPYC)."]}}